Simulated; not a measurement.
{"formula": "Ba2ZnFeO6", "space_group": "Fm-3m", "property": "electric field gradients and quadrupole couplings", "method": {"name": "r²SCAN+U (U = 2.5 eV on Fe)", "program": "dft", "known_error": "In our tests on 74 crystals, none a known magnet or with a U, 83 quadrupole couplings lay typically 10% from the measured ones, but small ones can be far off, and in four salts with nearly degenerate d orbitals Fe's Mössbauer splittings were mostly 1.6 to 3 times too large."}, "notes": ["The gradients are for atoms at rest. Vzz is the tensor's principal value of largest size. A coupling is the size of eQVzz/h, for the isotope's tabulated quadrupole moment Q (Stone, IAEA, INDC(NDS)-0833, 2021).", "The gradients are those of the magnetic state, whose order, uneven filling of the orbitals or slight distortion can give a site a gradient or an asymmetry that the structure's symmetry forbids. Where it makes a site's atoms differ, the largest is given. An NQR line leaves out the hyperfine field of that order, which would split it.", "The remaining notes are on the crystal's structure and ground state.", "r²SCAN+U can choose the wrong magnetic order, or give one to a crystal that really has none."], "caution": "The crystal's structure or ground state is in some doubt; see the notes after the results.", "values": {"sites": {"Ba": {"Vzz_1e21_V_per_m2": 0.0}, "Zn": {"Vzz_1e21_V_per_m2": 0.0}, "Fe": {"Vzz_1e21_V_per_m2": 0.0}, "O": {"Vzz_1e21_V_per_m2": 11.4, "asymmetry": 0.0, "Vzz_axis": "along ⟨100⟩ (along its bonds to Fe and Zn)", "isotope": "17O", "quadrupole_coupling_size_MHz": 7.08, "highest_NQR_line_MHz": 2.12}}}, "structure": {"cell": {"a": 7.969}, "sites": [["Ba", "8c", 0.25, 0.25, 0.25], ["Zn", "4a", 0, 0, 0], ["Fe", "4b", 0.5, 0.5, 0.5], ["O", "24e", 0.2637, 0, 0]], "relaxed_in": "r²SCAN+U (U = 2.5 eV on Fe)", "starting_structure": "a calculated one from the Alexandria database"}, "ground_state": {"method": "r²SCAN+U", "program": "dft", "energy_above_hull_meV_per_atom": 114, "magnetic_order": "ferromagnetic"}, "notes_on_the_results": {"notes": ["Among the atoms of O, Vzz lies along 3 different directions.", "By Löwdin's projections, O's p orbital along the axis of Vzz holds 1.50 electrons, and the two across it 1.71 each on average. These counts move charge from anions to cations, so they compare only between sites with like neighbours, and to about 0.03 electron. In our tests such counts followed large changes of a gradient, but not always those of about 10%.", "The remaining notes are on the crystal's structure and ground state.", "The Fe ions lie on a symmetry axis and, by a rough count from the net moment, may have their d level partly filled. Uniform strains that split it led to no clearly lower state, but no run started from a Jahn–Teller distortion that alternates from ion to ion. So r²SCAN+U could have missed a gap that needs such a distortion, or an order of the orbitals or charges.", "The electrons with a U may settle in several states, and this is the lowest that a search found in this cell.", "The crystal comes out as a metal with its U, which suits insulators: a U favours moments, and an order of charges or orbitals that would open a gap can be missed."]}, "run_times": {"this_property": ["r²SCAN+U single point with electric field gradients, 2 runs (10 atoms, spin-polarised): 16 s (15×15×15 k-mesh) and 18 s (12×12×12 k-mesh) on 16 vCPUs.", "r²SCAN+U single point (10 atoms, 9×9×9 k-mesh, spin-polarised): 42 s on 4 vCPUs (Intel Xeon).", "Together these used 12 vCPU-minutes."]}}